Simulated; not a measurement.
{"formula": "SrCr(PO4)2", "space_group": "C2/m", "property": "relaxed structure and formation energy", "method": {"name": "r²SCAN+U (U = 1 eV on Cr)", "program": "dft", "known_error": "On oxides and halides with a U in our tests, it missed measured formation enthalpies by 0.03 eV per atom and volumes by 1% on average. Its competing phases and elements may have used any of our builds. Put on one zero, their energies agreed within 0.13 meV per atom in nine of ten, but about one magnetic run in fifty ended in another state."}, "notes": ["The hull is built from a list of measured and predicted phases of these elements, in the same method. Most of those were relaxed by a learned potential and then loosely by DFT, which in a few left the potential's cell as it was.", "The energies of the metals with a U, and of O₂, F₂ and Cl₂, each have a shift that is fitted to measured formation enthalpies.", "A label such as O1 counts that element's sites, in the structure's order.", "The formation energy is relative to fcc Sr (ferromagnetic in r²SCAN, unlike the real metal; the moments lower that metal by about 8 meV per Sr atom), Cr's fitted energy, black P (measured enthalpies usually start from red P or else from white P, which lies higher) and O₂'s fitted energy.", "Our list of phases has no other structure of this formula, so none was compared.", "r²SCAN+U can choose the wrong magnetic order, or give one to a crystal that really has none."], "caution": "Some of these results are doubtful; see the notes after them.", "structure": {"cell": {"a": 7.847, "b": 5.166, "c": 7.358, "beta": 94.75}, "sites": [["Sr", "2a", 0, 0, 0], ["Cr", "2c", 0, 0, 0.5], ["P", "4i", 0.3713, 0, 0.7123], ["O", "4i", 0.2327, 0, 0.5494], ["O", "4i", 0.3074, 0, 0.9], ["O", "8j", 0.0192, 0.2544, 0.3086]], "relaxed_in": "r²SCAN+U (U = 1 eV on Cr)", "before_relaxation": {"source": "a calculated one from the Open Quantum Materials Database", "space_group": "C2/m", "cell": {"a": 7.865, "b": 5.187, "c": 7.312, "beta": 94.23}, "sites": [["Sr", "2a", 0, 0, 0], ["Cr", "2c", 0, 0, 0.5], ["P", "4i", 0.3698, 0, 0.7159], ["O", "4i", 0.2352, 0, 0.5484], ["O", "4i", 0.3042, 0, 0.9053], ["O", "8j", 0.0196, 0.2543, 0.3043]]}}, "values": {"formation_energy_eV_per_atom": -2.667, "energy_above_hull_meV_per_atom": 11, "band_gap_eV": 0.25, "gap_is_direct": false, "least_direct_gap_eV": 0.39, "density_g_per_cm3": 3.68, "volume_Å3_per_atom": 12.39, "magnetic_order": "ferromagnetic", "kind_of_order_is_decided_in_this_method": false, "net_moment_μB_per_formula_unit": 2.0, "dimensions_of_bonding": 3, "is_polar": false, "nearest_neighbours_Å": {"P–O": 1.51, "Cr–O": 1.83, "Sr–O": 2.58}, "neighbours": {"Sr": "10 O (2 at 2.58, 4 at 2.62 and 4 at 3.05 Å)", "Cr": "6 O (2 at 1.83 and 4 at 1.94 Å) [CrO₆ octahedron, angles 85 to 95°]", "P": "4 O (1 at 1.51 and 3 at 1.55 Å)", "O1": "1 P at 1.55 Å and 1 Cr at 1.83 Å (P–O–Cr 141°)", "O2": "1 P at 1.51 Å and 3 Sr (1 at 2.58 and 2 at 3.05 Å)", "O3": "1 P at 1.55 Å, 1 Cr at 1.94 Å (P–O–Cr 135°) and 1 Sr at 2.62 Å"}, "shortest_distances_of_other_pairs_Å": {"Sr–Cr": 3.68}, "lowest_mixture_of_other_formulas": [{"formula": "SrCr2(P2O7)2", "space_group": "P-1", "share_of_atoms": 0.7, "formation_energy_eV_per_atom": -2.654, "structure_is_by_analogy": true}, {"formula": "Sr2P2O7", "space_group": "Pnma", "share_of_atoms": 0.183, "formation_energy_eV_per_atom": -3.117, "structure_is_from": "the Materials Project"}, {"formula": "SrCrO4", "space_group": "P2_1/c", "share_of_atoms": 0.1, "formation_energy_eV_per_atom": -2.479, "structure_is_from": "the Materials Project"}, {"formula": "O2", "share_of_atoms": 0.017}], "energy_above_that_mixture_meV_per_atom": 11}, "notes_on_the_results": {"notes": ["A learned potential took the relaxation's first steps, and DFT finished it. Its relaxation looked for no distortion of lower symmetry, except any that an order of spins or orbitals brings. A separate calculation of its harmonic phonons, in the same method, gave an imaginary mode. That may mean that the crystal would distort at 0 K, but in a metal or a magnet it can also be only an error of that calculation. These values are for the structure as given.", "Through its 10 O, Sr shares edges with 6 Sr, 2 Cr and 4 P, and corners with 2 P. Through its 6 O, Cr shares edges with 2 Sr, and corners with 6 P. Through its 4 O, P shares edges with 2 Sr, and corners with 1 Sr and 3 Cr.", "The relaxed crystal is itself among the listed phases, one from OQMD.", "The magnetic order is undecided, since the lowest states are too close to rank with confidence.", "The gap depends on the order: in r²SCAN+U and on the same k-points, another state, with opposed spins and no net moment, has a gap that is 0.37 eV wider.", "Occupations of the d shells' natural orbitals, out of 1 for each spin, with U = 1 eV on Cr: Cr, majority 0.98, 0.96, 0.45, 0.37, 0.34 and minority 0.31, 0.28, 0.18, 0.14, 0.11.", "The electrons with a U may settle in several states, and this is the lowest that a search found in this cell.", "The band gap is indirect, from a point near k = (0, 0.46, 0.5) to Γ. Both edges of the gap belong to the majority spin. The least direct gap within one spin lies at a point near k = (0, 0.25, 0.5). Here k is in the reciprocal axes of the conventional cell.", "In our tests on oxides of tetravalent or pentavalent Cr, so narrow a gap in r²SCAN with a U was typically a quarter of HSE06's. So it may be several times too narrow, though the only one that we could set against measurement was too wide."]}, "run_times": {"relaxation_and_ground_state": ["The learned potential PET-OMat, first guess at the structure, which DFT may not use (12 atoms): 13 s on 4 vCPUs (AMD EPYC).", "r²SCAN+U single point, 12 runs (12 atoms): from 7 s (128 k-points, light settings) to 23 s (64 k-points, spin-polarised) on 4 vCPUs (AMD EPYC), summing to 2.5 min.", "r²SCAN+U single point, 16 runs (spin-polarised): from 7 s (12 atoms, 192 k-points, light settings) to 43 s (24 atoms, 144 k-points) on 16 vCPUs, summing to 3.7 min.", "r²SCAN+U search for the lowest filling of the orbitals, 2 runs (12 atoms, 18 k-points, spin-polarised, light settings): 7 to 30 s each on 4 vCPUs (AMD EPYC).", "r²SCAN+U relaxation, 2 runs (spin-polarised): 14 s (12 atoms, 128 k-points, 8 steps) and 30 s (24 atoms, 72 k-points, 5 steps) on 16 vCPUs (AMD EPYC).", "r²SCAN+U single point with band energies, 3 runs (12 atoms, 288 k-points, spin-polarised): from 12 s (bands at 15 k-points) to 25 s (bands at 236 k-points) on 16 vCPUs, summing to 50 s.", "Together these used 98 vCPU-minutes."]}}